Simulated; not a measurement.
{"formula": "KIrIO6", "space_group": "P312", "property": "a calculation that gave no result", "of": {"calculation": "magnetocrystalline anisotropy", "settings": {"functional": "r2SCAN", "self-consistent": false}}, "method": {"name": "magnetocrystalline anisotropy, for the crystal as relaxed in r²SCAN", "program": "dft"}, "notes": ["The remaining notes are on the crystal's structure and ground state.", "The magnetic orders were compared without spin–orbit coupling, which is strong on Ir, and can change which is lowest.", "r²SCAN can choose the wrong magnetic order, or give one to a crystal that really has none."], "caution": "The crystal's structure or ground state is in some doubt; see the notes after the results.", "structure": {"cell": {"a": 5.219, "c": 5.977}, "sites": [["K", "1a", 0, 0, 0], ["Ir", "1d", "1/3", "2/3", 0.5], ["I", "1f", "2/3", "1/3", 0.5], ["O", "6l", 0.3781, 0.0085, 0.6792]], "relaxed_in": "r²SCAN", "starting_structure": "a calculated one, made by putting other elements into a structure from the Materials Project or the Crystallography Open Database and relaxing it with the learned potential PET-OMat"}, "ground_state": {"method": "r²SCAN", "program": "dft", "energy_above_hull_meV_per_atom": 52, "magnetic_order": "ferromagnetic", "kind_of_order_is_decided_in_this_method": false}, "notes_on_the_results": {"notes": ["The anisotropy is not settled, since second variation couldn't be solved, and self-consistent runs alone aren't made for an order of so low a symmetry. The finest k-mesh has 108 points, with a smearing of 0.05 eV.", "The remaining notes are on the crystal's structure and ground state.", "The magnetic order is undecided, since the lowest states are too close to rank with confidence.", "A distortion to a lower symmetry strains the crystal by up to 1.7% and shifts atoms by up to 0.06 Å, which is averaged out in the structure that is given.", "Without a U, the gap in r²SCAN of a compound with moments on an open d shell can be several times too narrow."]}, "run_times": {"this_calculation": ["r²SCAN single point with force-theorem magnetic anisotropy, stopped by an error (9 atoms, 108 k-points, spin-polarised): 21 s on 16 vCPUs (AMD EPYC).", "r²SCAN single point (9 atoms, 108 k-points, spin-polarised): 68 s on 4 vCPUs (Intel Xeon).", "pymatgen, Ewald sums of magnetic dipoles: 1 s on 4 vCPUs (AMD EPYC).", "Together these used 10 vCPU-minutes."]}}